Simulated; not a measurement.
{"formula": "SbSe2", "space_group": "Cm", "property": "effective masses", "method": {"name": "r²SCAN+rVV10 without spin–orbit coupling or phonons, as the bare bands' conductivity masses, averaged over each edge's carriers at 300 K", "program": "The DFT code and BoltzTraP2 26.3.1", "known_error": "In our tests against HSE06 with spin–orbit coupling, r²SCAN's mean masses were 8% off for the electrons of 12 semiconductors and 13% off for the holes of nine, which were mostly too light."}, "notes": ["A carrier's mass is the harmonic mean over directions.", "The distance to the next band is the least at one k-point, among the states within 0.1 eV of the edge.", "Spin–orbit coupling on its heavy atoms can change the masses markedly.", "Coordinates of k are in the reciprocal axes of the conventional cell.", "The remaining notes are on the crystal's structure and ground state.", "Without spin–orbit coupling, a narrow gap in r²SCAN+rVV10 of a compound of Sb, Te, Hg or Tl can be too wide as well as too narrow."], "structure": {"cell": {"a": 10.598, "b": 4.176, "c": 7.743, "beta": 102.33}, "sites": [["Sb", "2a", 0, 0, 0], ["Sb", "2a", 0.2221, 0, 0.6346], ["Se", "2a", 0.2415, 0, 0.9942], ["Se", "2a", 0.474, 0, 0.729], ["Se", "2a", 0.5344, 0, 0.2668], ["Se", "2a", 0.7574, 0, 0.3988]], "relaxed_in": "r²SCAN+rVV10", "starting_structure": "a calculated one from the Alexandria database"}, "values": {"electron_mass_mₑ": 0.21, "electron_masses_by_direction_mₑ": {"normal to the bc plane": 0.17, "along b": 0.2, "along c": 0.32}, "electron_density_of_states_mass_mₑ": 0.21, "effective_density_of_conduction_states_at_300_K_per_cm3": 2.3e+18, "conduction_bottom_at": "zone-boundary point k = (1, 0, −0.5)", "distance_to_the_next_conduction_band_eV": 0.66, "hole_mass_mₑ": 0.45, "hole_masses_by_direction_mₑ": {"at 7° from c": 0.26, "along b": 0.46, "at 7° from the normal to the bc plane": 1.5}, "hole_density_of_states_mass_mₑ": 0.54, "effective_density_of_valence_states_at_300_K_per_cm3": 9.9e+18, "valence_top_at": "zone-boundary point k = (1, 0, −0.5)", "distance_to_the_next_valence_band_eV": 0.47}, "ground_state": {"method": "r²SCAN+rVV10", "program": "dft", "energy_above_hull_meV_per_atom": 87, "magnetic_order": "none"}, "notes_on_the_results": {"notes": ["The remaining notes are on the crystal's structure and ground state.", "The crystal lies 87 meV per atom above another structure of this formula, one built by analogy with a form of BiSe₂, in space group C2/m, whose strongest bonds, judged by their lengths, form layers."]}, "run_times": {"this_property": ["r²SCAN+rVV10 single point with band energies (6 atoms, 162 k-points, bands at 88 k-points): 23 s on 4 vCPUs (AMD EPYC).", "r²SCAN+rVV10 single point with band energies, 4 runs (6 atoms, 162 k-points): from 11 s (bands at 261 k-points) to 14 s (bands at 269 k-points) on 16 vCPUs (AMD EPYC), summing to 49 s.", "BoltzTraP2, band interpolation and Boltzmann transport (6 atoms, 2 bands, 586 irreducible k-points): 6 s on 4 vCPUs (AMD EPYC).", "Together these used 15 vCPU-minutes."]}}